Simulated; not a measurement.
{"series": "RhCp(CO)2* → Rh(CO)2* + (Cp)* (Cp is cyclopentadienyl, C5H5) on Rh(211)", "what_changes": "the layer that covers the face", "about": "These values are gathered from the members' own records, and the series may have further members that aren't given here. A pair of members is compared in the methods that have both. The methods disagree on it if two put it in opposite orders, each by more than any stated margin, and it's otherwise too close to tell if one is within that margin. Signs are counted likewise. A percentage is null where the mean size is within the margin. Agreement between methods doesn't show that they're right.", "quantities": [{"quantity": "the top above the free molecule, in eV", "methods_and_checks": ["Plane-wave PAW DFT. rev-vdW-DF2 made the structures and vibrations, from starts that learned potentials proposed, and r²SCAN+rVV10, optB88-vdW and RPBE are single points on those structures. optB88-vdW is close kin to rev-vdW-DF2, so their agreement shows little. RPBE has no dispersion, so it binds large fragments too weakly, to the slab and to each other. A star marks what is adsorbed. Energies are electronic, with no zero-point energy unless they say so. PET-MAD ran with D3 dispersion. A covered cell keeps its whole layer, and no barrier to getting through that is counted. Against 15 barriers of small molecules on Ru, Rh, Ir and NiAl, derived from measurements (three are those of functionals that match molecular beams, one of them RPBE), the mean absolute error was 0.41 eV (46% of the mean size) in rev-vdW-DF2, 0.50 (55%) in r²SCAN+rVV10, 0.35 (39%) in optB88-vdW and 0.16 (18%) in RPBE. On average rev-vdW-DF2 put the 7 from the gas 0.56 eV (77%) too low, the 5 splittings on the surface 0.29 eV (31%) too low and the 3 recombinations 0.28 eV (22%) too high. In rev-vdW-DF2, 29 differences between them of over 0.2 eV (0.87 on average) were 58% off, and 86% had the right sign. So rev-vdW-DF2 missed our pass mark (0.2 eV and 25%, with differences under 50% off and 85% right in sign). RPBE met it. Trends between faces are barely tested. No measured case had a halogen, a precursor or a large ligand, or was on Mo or a silicide. That check is of clean faces. Among spectators only two values were checked, water's binding among O on Ru and CO's barrier to burning among O on Rh (with 0.44 of a layer, against the measured 0.5), and the mean absolute error was 0.18 eV (20% of the mean size) in rev-vdW-DF2, 0.33 (37%) in r²SCAN+rVV10, 0.18 (21%) in optB88-vdW and 0.27 (30%) in RPBE. These are too few for a pass."], "members": [{"member": "none", "note": "In DFT a rough band between a minimum of the reactants and one of the products showed no saddle above both, so the top is the highest minimum on it.", "rev-vdW-DF2": -4.49, "r²SCAN+rVV10": -5.01, "optB88-vdW": -4.41, "RPBE": -2.43}, {"member": "(Cp)*, 3 in the cell, or 1.7 a nm² (Cp is cyclopentadienyl, C5H5)", "note": "Its own record lists doubts. ", "rev-vdW-DF2": -3.69, "r²SCAN+rVV10": -4.3, "optB88-vdW": -3.57, "RPBE": -0.91}, {"member": "CO*, 13 in the cell, or 7.3 a nm²", "note": "Its own record lists doubts.", "rev-vdW-DF2": -2.65, "r²SCAN+rVV10": -3.35, "optB88-vdW": -2.56, "RPBE": 0.89}, {"member": "NH*, 14 in the cell, or 7.9 a nm²", "note": "Its own record lists doubts.", "rev-vdW-DF2": -1.94, "r²SCAN+rVV10": -2.5, "optB88-vdW": -1.94, "RPBE": 0.36}, {"member": "O*, 14 in the cell, or 7.9 a nm²", "note": "Its own record lists doubts. ", "rev-vdW-DF2": -1.53, "r²SCAN+rVV10": -2.17, "optB88-vdW": -1.56, "RPBE": 1.14}, {"member": "H*, 20 in the cell, or 11.2 a nm²", "note": "On the lowest proposed path DFT couldn't converge this step's saddle, so the barrier is only an estimate, which may be too high or too low. Its own record lists doubts.", "rev-vdW-DF2": -3.02, "r²SCAN+rVV10": -3.54, "optB88-vdW": -2.76, "RPBE": -0.75}], "agreement": {"margin": 0.05, "all methods but RPBE": {"on_each_member's_sign": {"agree": 6, "disagree": 0}, "on_each_pair's_order": {"agree": 15, "disagree": 0}}, "all methods": {"on_each_member's_sign": {"agree": 3, "disagree": 3}, "on_each_pair's_order": {"agree": 14, "disagree": 1}}, "r²SCAN+rVV10 against rev-vdW-DF2": {"on_each_member's_sign": {"agree": 6, "disagree": 0}, "on_each_pair's_order": {"agree": 15, "disagree": 0}, "mean_difference": -0.592, "mean_absolute_difference_as_percent_of_the_mean_size": 20.5, "mean_absolute_difference_in_changes_between_members_as_percent_of_their_mean_size": 6.4}, "optB88-vdW against rev-vdW-DF2": {"on_each_member's_sign": {"agree": 6, "disagree": 0}, "on_each_pair's_order": {"agree": 15, "disagree": 0}, "mean_difference": 0.0867, "mean_absolute_difference_as_percent_of_the_mean_size": 3.3, "mean_absolute_difference_in_changes_between_members_as_percent_of_their_mean_size": 8.9}, "RPBE against rev-vdW-DF2": {"on_each_member's_sign": {"agree": 3, "disagree": 3}, "on_each_pair's_order": {"agree": 14, "disagree": 1}, "mean_difference": 2.6, "mean_absolute_difference_as_percent_of_the_mean_size": 90.2, "mean_absolute_difference_in_changes_between_members_as_percent_of_their_mean_size": 45.5}}}]}